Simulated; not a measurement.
{"formula": "MnPt", "space_group": "P4/mmm", "property": "a calculation that gave no result", "of": {"calculation": "a random alloy's supercell", "settings": {"element": "Mn", "by": "Co", "share": 0.25}}, "method": {"name": "a random alloy's supercell, for the crystal as relaxed in r²SCAN", "program": "dft"}, "notes": ["The remaining notes are on the crystal's structure and ground state.", "r²SCAN can give a metal moments that are too large, or that the real one lacks, and can choose the wrong order.", "r²SCAN's large moments on Mn made several metals' volumes over 5% too large in our tests."], "structure": {"cell": {"a": 2.834, "c": 3.659}, "sites": [["Mn", "1a", 0, 0, 0], ["Pt", "1d", 0.5, 0.5, 0.5]], "relaxed_in": "r²SCAN", "starting_structure": "a measured one from the Crystallography Open Database"}, "ground_state": {"method": "r²SCAN", "program": "dft", "energy_above_hull_meV_per_atom": 0, "magnetic_order": "antiferromagnetic"}, "notes_on_the_results": {"notes": ["It was stopped before it finished."]}, "run_times": {"this_calculation": ["The learned potential PET-OMat, first guess at the structure, which DFT may not use (2 atoms): 10 s on 4 vCPUs (Intel Xeon).", "r²SCAN single point, 14 runs: from 2 s (2 atoms, 360 k-points, spin-polarised) to 18 s (4 atoms, 1,600 k-points, spin-polarised, light settings) on 4 vCPUs, summing to 2.4 min.", "r²SCAN single point, 2 runs (8 atoms, spin-polarised, light settings): 9 s (700 k-points) and 15 s (896 k-points) on 16 vCPUs (AMD EPYC).", "r²SCAN relaxation, 3 runs (spin-polarised): from 17 s (4 atoms, 726 k-points, 5 steps) to 38 s (2 atoms, 3,380 k-points, 4 steps) on 4 vCPUs, summing to 83 s.", "r²SCAN relaxation, 2 runs (spin-polarised): 26 s (2 atoms, 7,776 k-points, 4 steps) and 48 s (4 atoms, 3,888 k-points, 5 steps) on 16 vCPUs (AMD EPYC).", "r²SCAN single point with band energies (2 atoms, 7,776 k-points, bands at 643 k-points, spin-polarised): 24 s on 4 vCPUs (AMD EPYC).", "The learned potential PET-OMat, relaxations of the shaken end members, with the choice of their supercell, 2 runs (64 atoms): 17 to 18 s each on 4 vCPUs (Intel Xeon).", "icet and the learned potential PET-OMat, search for a special quasirandom structure, and its relaxation to start DFT from, 2 runs (64 atoms): 22 s each on 4 vCPUs (Intel Xeon).", "r²SCAN relaxation, with its SCF unconverged, 4 runs (64 atoms, 48 k-points, spin-polarised): from 3.8 h to 10 h (2 steps) on 16 vCPUs (AMD EPYC), summing to 29 h.", "r²SCAN relaxation, out of memory, 2 runs (64 atoms, 48 k-points, spin-polarised): 9 to 13 s each on 32 vCPUs (AMD EPYC).", "Together these used 469 vCPU-hours."]}}